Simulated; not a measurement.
{"material": "amorphous SiO₂/largely crystalline HfO₂ with an oxide layer of 75% Ta and 25% Mo", "family": "dipole layers between amorphous silica and largely crystalline hafnia", "design": {"dopant": "Mo", "codopant": "Ta", "share": 75}, "added_cations_1e14_per_cm2": {"Mo": 1.81, "Ta": 5.44}, "method": "Learned potentials made this structure. NEP89 quenched the two films, and PET-MAD relaxed them, and then, with every mass set to 25 u, melted the middle of the stack at 5000 K, held it at 3200 K for 4.5 ps, cooled it to 1400 K in 9 ps and then to 100 K, and relaxed it. r²SCAN at 500 eV (PAW, Γ point, dipole correction) then relaxed it for up to 12 steps, towards 0.12 eV/Å. Atoms tagged 0 stayed where the potentials put them, and those tagged 2 moved as one body. The undoped stacks' and crystalline oxides' values were calculated beforehand in the DFT code, with the same PAW files. A threshold shift is the vacuum step of a blank, which is the same stack with a layer of HfO₂, less this stack's.", "check_against_measurements": "This method missed its check: for six elements, differences between mean shifts were 0.32 V off, where 0.25 was allowed and predicting no change gives 0.44. That supports a large change's direction, and not its size. The other quantities are unchecked. No measured shift was compared for Mo.", "limits": "There is no silicon channel, gate metal or fixed charge, and the layer was put at the interface by hand. The potentials have no explicit long-range electrostatics. PET-MAD's energies favour large dipoles more than r²SCAN's do, so it probably exaggerates differences between layers. The slab's free faces can set its gap. The melt's height is fixed by an assumed volume for each oxide, which the added thickness mostly repeats.", "note": "This is one small glass. Its step scatters from glass to glass by 0.6 to 1.2 V, depending on the layer, so only the mean of many is a prediction. A state's shares are as the DFT code divides it among the atoms, and another division would give other shares.", "zero_of_the_shifts": "The blank only adds HfO₂ to HfO₂, which should shift nothing, yet its vacuum step lies 0.26 ± 0.05 V from that of the stack with no layer, for an unknown cause. So the zero of these shifts is unsure by about that much, and those from the blank were mostly more negative than the measured ones.", "threshold_shift_of_all_cells_V": {"mean": -0.332, "standard_error": 0.071, "cells": 123, "mean_from_the_stack_with_no_layer": -0.061}, "r2SCAN": {"vacuum_step_hafnia_less_silica_eV": -1.869, "slab_gap_eV": 0.349, "highest_filled_state_shares": {"Si": 0.08, "O": 0.92, "Hf": 0.0, "Ta": 0.0, "Mo": 0.0}, "lowest_empty_state_shares": {"Si": 0.01, "O": 0.38, "Hf": 0.03, "Ta": 0.02, "Mo": 0.57}, "threshold_shift_V": 0.389, "largest_force_left_eV_per_angstrom": 0.12, "dopants": {"Mo": {"effective_coordination_number": 3.96, "oxygen_bond_angstrom": 1.773, "share_of_its_oxygens_on_Si": 0.25, "share_of_its_oxygens_on_Hf": 0.25}, "Ta": {"effective_coordination_number": 4.89, "oxygen_bond_angstrom": 1.925, "share_of_its_oxygens_on_Si": 0.43, "share_of_its_oxygens_on_Hf": 0.43}}, "Si_O_Si_bridges": 40, "oxygens_on_one_Si": 16, "O_O_bonds": 0}, "structure_from_the_learned_potentials": {"cell_angstrom": [10.5, 10.5, 30.0], "elements": "Si O Si O O O O O O Si O O Si O O O Si O O O Si O O O Si O O O O O Si O Si Si Si Si Si Si O O O O O Si Si O O O Si O O Si O Si Si O O Si O Si O O O O Si O O O O O Si O O Hf O O O O O O O O Hf Hf O Hf O O Hf O O O O O O O O O Hf Hf Hf Hf Hf Hf Hf O Hf O O O O O Hf Hf Hf Hf O O O Hf O O O Hf O O O Hf O O O O O Hf Hf O O O O Hf O Hf O O Ta Mo O O O O O O O O Ta Ta O Mo O O O O O Ta O Ta O O Ta O O O O", "tags": "00101001100001000111111100000101000011100011011011010110011001000110111021122122111211212121211222121211122111121121221122221122221212211212122111111111111111111111111111111", "positions_angstrom": [[4.132, 8.754, 5.903], [2.688, 8.373, 5.202], [8.877, 0.357, 12.133], [7.721, 10.191, 6.264], [9.071, 9.376, 11.52], [3.812, 10.216, 6.511], [1.936, 1.716, 6.022], [1.108, 3.534, 11.082], [1.679, 0.802, 13.204], [5.612, 3.394, 6.615], [0.353, 2.418, 8.111], [10.269, 0.332, 6.618], [8.254, 7.881, 8.439], [9.146, 3.178, 10.194], [8.756, 3.938, 7.874], [3.432, 5.638, 8.322], [9.342, 2.672, 8.705], [2.662, 1.104, 10.866], [1.844, 7.298, 12.611], [3.416, 3.636, 9.779], [1.388, 7.814, 14.062], [5.028, 1.616, 10.063], [7.404, 0.995, 11.784], [1.492, 5.728, 9.66], [0.407, 1.832, 6.573], [3.043, 1.366, 8.291], [9.001, 9.326, 8.422], [4.945, 4.82, 6.192], [0.233, 7.231, 5.523], [3.124, 7.563, 10.28], [9.237, 6.753, 5.961], [0.396, 6.849, 14.938], [8.638, 3.799, 6.247], [2.546, 6.866, 8.946], [3.883, 5.871, 6.766], [1.753, 7.31, 6.049], [3.18, 6.918, 11.773], [2.248, 4.532, 10.485], [4.158, 9.683, 9.437], [9.83, 2.774, 5.746], [2.514, 5.866, 5.871], [5.71, 3.415, 8.219], [0.098, 2.25, 15.053], [2.595, 4.001, 14.222], [7.04, 8.724, 6.045], [3.124, 5.305, 11.638], [10.456, 7.237, 18.654], [8.46, 1.379, 8.227], [4.962, 3.214, 9.64], [9.031, 0.351, 13.74], [4.424, 7.41, 6.791], [8.447, 7.863, 11.539], [5.634, 8.903, 5.241], [5.951, 7.42, 13.263], [10.127, 3.016, 11.454], [9.16, 6.843, 7.584], [8.917, 5.226, 5.534], [3.668, 0.625, 9.635], [8.218, 7.399, 9.993], [3.354, 1.25, 6.723], [6.888, 8.104, 7.567], [9.292, 6.784, 12.479], [7.098, 3.296, 5.95], [4.581, 2.198, 6.211], [8.854, 0.055, 7.377], [4.494, 0.983, 12.663], [1.497, 1.64, 17.526], [1.863, 7.658, 7.668], [6.986, 8.021, 12.206], [4.498, 7.376, 12.582], [2.901, 1.437, 12.423], [8.114, 7.74, 5.299], [9.124, 1.557, 24.744], [9.31, 3.344, 20.652], [8.003, 5.094, 21.073], [6.316, 1.554, 24.794], [9.125, 5.059, 24.742], [0.009, 8.522, 20.838], [1.386, 3.306, 22.983], [3.881, 8.555, 24.745], [6.199, 4.658, 16.814], [0.598, 4.943, 17.336], [6.664, 4.706, 18.744], [10.42, 10.304, 24.371], [2.274, 0.279, 15.521], [4.088, 3.351, 20.652], [3.876, 1.562, 24.74], [2.801, 5.007, 21.148], [7.753, 1.556, 23.272], [2.826, 8.083, 14.838], [3.917, 6.805, 22.786], [5.438, 0.193, 19.092], [9.131, 8.558, 24.745], [9.084, 5.098, 15.302], [6.046, 7.726, 17.562], [3.873, 5.059, 24.746], [6.314, 5.055, 24.796], [3.91, 3.313, 22.786], [5.81, 4.527, 14.888], [5.17, 6.806, 24.371], [9.136, 6.831, 20.55], [2.504, 5.057, 23.27], [1.468, 5.013, 19.38], [1.468, 8.571, 19.446], [4.053, 6.867, 20.7], [6.636, 3.306, 22.982], [10.422, 6.806, 24.367], [0.2, 3.254, 19.129], [7.86, 3.121, 19.22], [8.042, 8.505, 21.088], [10.454, 1.485, 20.907], [9.162, 3.305, 22.788], [9.641, 6.365, 17.019], [1.48, 1.578, 19.572], [7.752, 5.056, 23.271], [4.201, 10.197, 20.652], [9.164, 10.304, 22.787], [1.066, 5.057, 24.793], [7.953, 1.55, 21.197], [9.29, 10.21, 20.727], [1.065, 1.555, 24.798], [6.322, 8.558, 24.797], [6.639, 10.305, 22.979], [5.165, 3.306, 24.369], [5.428, 2.981, 19.071], [5.155, 8.45, 20.556], [6.64, 6.807, 22.985], [5.172, 10.304, 24.37], [1.389, 10.306, 22.983], [3.915, 10.303, 22.788], [2.57, 6.778, 19.252], [9.165, 6.808, 22.785], [5.324, 1.572, 21.182], [2.508, 8.557, 23.271], [2.502, 1.557, 23.272], [2.685, 3.378, 19.205], [2.692, 8.524, 21.156], [1.392, 6.808, 22.977], [2.598, 10.32, 19.4], [10.416, 3.305, 24.371], [9.302, 2.108, 17.191], [7.757, 8.556, 23.272], [1.072, 8.555, 24.794], [10.228, 10.111, 16.153], [0.3, 0.418, 14.469], [6.726, 8.614, 16.294], [0.011, 5.231, 20.702], [8.047, 0.217, 19.141], [6.482, 6.008, 13.842], [7.483, 10.232, 16.671], [5.984, 8.394, 14.598], [8.308, 5.946, 18.497], [6.246, 2.946, 13.7], [2.076, 8.694, 17.414], [9.183, 0.341, 17.519], [9.968, 5.434, 13.72], [8.285, 7.74, 16.166], [3.058, 9.368, 16.135], [3.023, 2.947, 13.05], [9.49, 3.907, 12.653], [0.548, 9.125, 13.853], [2.222, 3.449, 15.699], [5.217, 5.297, 20.065], [0.647, 3.01, 16.717], [5.838, 3.654, 10.977], [5.921, 2.076, 12.092], [0.011, 10.296, 18.903], [10.037, 1.401, 11.67], [6.548, 1.528, 19.727], [3.94, 4.864, 14.521], [2.806, 1.691, 21.132], [1.25, 4.776, 13.709], [4.732, 9.694, 16.465]]}, "structure_after_r2SCAN": {"cell_angstrom": [10.5, 10.5, 30.0], "elements": "Si O Si O O O O O O Si O O Si O O O Si O O O Si O O O Si O O O O O Si O Si Si Si Si Si Si O O O O O Si Si O O O Si O O Si O Si Si O O Si O Si O O O O Si O O O O O Si O O Hf O O O O O O O O Hf Hf O Hf O O Hf O O O O O O O O O Hf Hf Hf Hf Hf Hf Hf O Hf O O O O O Hf Hf Hf Hf O O O Hf O O O Hf O O O Hf O O O O O Hf Hf O O O O Hf O Hf O O Ta Mo O O O O O O O O Ta Ta O Mo O O O O O Ta O Ta O O Ta O O O O", "tags": "00101001100001000111111100000101000011100011011011010110011001000110111021122122111211212121211222121211122111121121221122221122221212211212122111111111111111111111111111111", "positions_angstrom": [[4.132, 8.754, 5.903], [2.688, 8.373, 5.202], [8.911, 0.288, 12.081], [7.721, 10.191, 6.264], [9.128, 9.3, 11.503], [3.812, 10.216, 6.511], [1.936, 1.716, 6.022], [1.112, 3.488, 11.042], [1.691, 0.683, 13.159], [5.612, 3.394, 6.615], [0.353, 2.418, 8.111], [10.269, 0.332, 6.618], [8.254, 7.881, 8.439], [9.129, 3.154, 10.2], [8.756, 3.938, 7.874], [3.432, 5.638, 8.322], [9.342, 2.672, 8.705], [2.667, 1.038, 10.834], [1.868, 7.248, 12.612], [3.417, 3.604, 9.757], [1.404, 7.723, 14.069], [5.021, 1.568, 10.043], [7.433, 0.896, 11.729], [1.489, 5.711, 9.648], [0.407, 1.832, 6.573], [3.043, 1.366, 8.291], [9.001, 9.326, 8.422], [4.945, 4.82, 6.192], [0.233, 7.231, 5.523], [3.12, 7.535, 10.291], [9.237, 6.753, 5.961], [0.403, 6.756, 14.923], [8.638, 3.799, 6.247], [2.546, 6.866, 8.946], [3.883, 5.871, 6.766], [1.753, 7.31, 6.049], [3.19, 6.856, 11.76], [2.244, 4.497, 10.448], [4.146, 9.629, 9.366], [9.83, 2.774, 5.746], [2.514, 5.866, 5.871], [5.71, 3.415, 8.219], [0.12, 2.198, 14.975], [2.602, 3.935, 14.18], [7.04, 8.724, 6.045], [3.117, 5.247, 11.619], [10.373, 7.233, 18.577], [8.46, 1.379, 8.227], [4.962, 3.175, 9.633], [9.06, 0.286, 13.69], [4.424, 7.41, 6.791], [8.47, 7.806, 11.524], [5.634, 8.903, 5.241], [5.976, 7.319, 13.233], [10.143, 2.955, 11.425], [9.16, 6.843, 7.584], [8.917, 5.226, 5.534], [3.666, 0.558, 9.592], [8.209, 7.366, 9.981], [3.354, 1.25, 6.723], [6.888, 8.104, 7.567], [9.319, 6.711, 12.434], [7.098, 3.296, 5.95], [4.581, 2.198, 6.211], [8.854, 0.055, 7.377], [4.5, 0.9, 12.634], [1.419, 1.619, 17.489], [1.863, 7.658, 7.668], [7.024, 7.983, 12.227], [4.527, 7.281, 12.554], [2.911, 1.344, 12.387], [8.114, 7.74, 5.299], [9.012, 1.568, 24.69], [9.196, 3.354, 20.599], [7.888, 5.102, 21.02], [6.203, 1.566, 24.74], [9.013, 5.071, 24.688], [-0.1, 8.519, 20.78], [1.273, 3.317, 22.928], [3.768, 8.567, 24.691], [6.192, 4.587, 16.739], [0.552, 4.902, 17.3], [6.566, 4.714, 18.679], [10.307, 10.315, 24.317], [2.307, 0.233, 15.494], [3.985, 3.37, 20.595], [3.763, 1.573, 24.686], [2.693, 5.012, 21.096], [7.641, 1.568, 23.217], [2.836, 7.987, 14.861], [3.804, 6.816, 22.731], [5.327, 0.205, 19.042], [9.019, 8.569, 24.691], [9.092, 4.999, 15.27], [6.051, 7.63, 17.567], [3.76, 5.071, 24.692], [6.202, 5.066, 24.741], [3.798, 3.324, 22.731], [5.837, 4.416, 14.806], [5.057, 6.818, 24.317], [9.032, 6.832, 20.492], [2.392, 5.069, 23.215], [1.372, 5.014, 19.344], [1.368, 8.573, 19.396], [3.947, 6.877, 20.65], [6.523, 3.318, 22.928], [10.31, 6.818, 24.312], [0.104, 3.255, 19.121], [7.762, 3.135, 19.158], [7.933, 8.512, 21.018], [10.34, 1.473, 20.866], [9.049, 3.316, 22.734], [9.579, 6.304, 16.974], [1.37, 1.585, 19.541], [7.64, 5.068, 23.217], [4.099, 10.206, 20.604], [9.052, 10.316, 22.733], [0.954, 5.068, 24.738], [7.834, 1.561, 21.142], [9.173, 10.209, 20.664], [0.953, 1.567, 24.744], [6.21, 8.569, 24.742], [6.527, 10.317, 22.925], [5.053, 3.318, 24.315], [5.323, 3.0, 19.02], [5.044, 8.462, 20.514], [6.528, 6.819, 22.93], [5.06, 10.316, 24.315], [1.276, 10.318, 22.929], [3.803, 10.314, 22.734], [2.464, 6.777, 19.207], [9.053, 6.819, 22.731], [5.22, 1.588, 21.139], [2.396, 8.569, 23.217], [2.389, 1.568, 23.218], [2.59, 3.385, 19.147], [2.587, 8.529, 21.104], [1.279, 6.82, 22.923], [2.484, 10.331, 19.375], [10.303, 3.316, 24.317], [9.24, 2.117, 17.089], [7.645, 8.568, 23.218], [0.96, 8.566, 24.74], [10.216, 10.109, 16.145], [0.312, 0.351, 14.438], [6.687, 8.532, 16.278], [-0.099, 5.244, 20.655], [7.96, 0.273, 19.069], [6.525, 5.89, 13.757], [7.456, 10.164, 16.601], [5.939, 8.242, 14.602], [8.245, 5.907, 18.45], [6.254, 2.835, 13.65], [2.076, 8.706, 17.4], [9.11, 0.353, 17.451], [9.975, 5.361, 13.688], [8.242, 7.66, 16.093], [3.075, 9.315, 16.107], [2.996, 2.848, 13.033], [9.52, 3.813, 12.653], [0.565, 9.041, 13.896], [2.221, 3.414, 15.672], [5.1, 5.315, 19.993], [0.618, 2.986, 16.64], [5.842, 3.593, 10.97], [5.934, 1.971, 12.022], [-0.094, 10.282, 18.86], [10.064, 1.336, 11.613], [6.435, 1.546, 19.673], [3.971, 4.769, 14.46], [2.699, 1.715, 21.082], [1.276, 4.731, 13.665], [4.756, 9.624, 16.45]]}, "run_times": ["melt and quench of 2 cells with the learned potential PET-MAD, 64 runs (173 atoms): 2,261 to 5,002 s each on 4 vCPUs (AMD EPYC, Intel Xeon).", "r²SCAN relaxation, 128 runs (173 atoms): 143 to 1,154 s each on 16 vCPUs (AMD EPYC, Intel Xeon).", "HSE06 single point, 4 runs (173 atoms): 465 to 1,065 s each on 16 vCPUs (AMD EPYC, Intel Xeon)."]}